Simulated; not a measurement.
{"formula": "Mg3RuRh2Sn3", "space_group": "P-62m", "property": "plasma frequency and Fermi velocity", "method": {"name": "r²SCAN", "program": "The DFT code and BoltzTraP2 26.3.1", "known_error": "In our tests on 28 metals, its plasma frequencies missed the measured ones by 13% in the median and were mostly too high, most of all in the magnets Fe and FeSn, at 1.7 and 2.6 times the measured."}, "notes": ["BoltzTraP2 interpolated the bands from 1769 irreducible k-points. The sums over the Fermi surface are at 300 K, without spin–orbit coupling. The plasma frequency is Drude's, unscreened. All electrons are taken to have one mean free path λ, which isn't calculated. Correlations that make electrons heavier are left out."], "structure": {"cell": {"a": 7.539, "c": 3.271}, "sites": [["Mg", "3f", 0.3845, 0, 0], ["Ru", "1a", 0, 0, 0], ["Rh", "2d", "1/3", "2/3", 0.5], ["Sn", "3g", 0.7142, 0, 0.5]], "relaxed_in": "r²SCAN", "starting_structure": "a calculated one from the Alexandria database"}, "values": {"plasma_frequency_eV": 3.9, "rms_fermi_velocity_1e5_m_per_s": 4.8, "resistivity_times_mean_free_path_1e-16_ohm_m2": 17.4, "lowest_plasma_frequency_eV": 3.69, "highest_plasma_frequency_eV": 4.0, "resistivity_times_mean_free_path_along_best_axis_1e-16_ohm_m2": 17.2, "resistivity_times_mean_free_path_along_worst_axis_1e-16_ohm_m2": 17.5}, "ground_state": {"method": "r²SCAN", "program": "dft", "energy_above_hull_meV_per_atom": 52, "magnetic_order": "none"}, "notes_on_the_results": {"notes": ["The plasma frequency is 4.00 eV in the ab plane and 3.69 along c, with a root mean square of 3.90. On their own k-mesh, these sums have 0.45 states per eV and atom at the Fermi level.", "The resistivity times λ is 17.5 × 10⁻¹⁶ Ω m² in the ab plane and 17.2 along c, with a harmonic mean of 17.4."]}, "run_times": {"this_property": ["r²SCAN single point with band energies, 2 runs (9 atoms, 324 k-points): 24 s (bands at 56 k-points) and 32 s (bands at 132 k-points) on 4 vCPUs (AMD EPYC).", "r²SCAN single point with band energies, 7 runs (9 atoms, 324 k-points): from 15 s (bands at 285 k-points) to 46 s (bands at 1,769 k-points) on 16 vCPUs (AMD EPYC), summing to 2.9 min.", "BoltzTraP2, band interpolation and Boltzmann transport, 5 runs (9 atoms, 5 bands): from 7 s (56 irreducible k-points) to 39 s (1,769 irreducible k-points) on 4 vCPUs (AMD EPYC), summing to 77 s.", "Together these used 55 vCPU-minutes."]}}